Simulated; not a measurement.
{"material": "amorphous In₇₈Sn₂₂ oxide", "nominal_atomic_percent": {"In": 29.89, "O": 61.69, "Sn": 8.43}, "how_its_cells_were_made": "The learned potential PET-MAD-S 1.6 cooled 6 melts of about 100 atoms (starting temperature 3500 to 4200 K) at 78 to 240 K/ps, with its pressure corrected to DFT's, to 45% of their starting temperature, and then to 300 K in a few ps. VASP, in r²SCAN+rVV10 without spin, then relaxed each glass's atoms and volume at 0 K. Springs kept the hot anions from pairing. So fast a quench leaves more disorder than a real glass has, and the composition may really crystallise or unmix.", "cell": "Number 4 of 6. One cell's values scatter about the glass's.", "atoms_in_the_cell": {"In": 30, "O": 63, "Sn": 9}, "structure": {"method": "A learned potential's quench, last relaxed in r²SCAN+rVV10 by our DFT code.", "cubic_cell_side_angstrom": 11.088, "positions_angstrom": {"In": [[5.03, 0.2, 9.59], [2.71, 5.99, 7.6], [10.93, 2.62, 0.11], [5.36, 5.43, 9.4], [0.7, 10.56, 9.77], [8.4, 2.03, 2.02], [11.07, 7.87, 0.04], [2.24, 9.93, 4.52], [11.05, 10.43, 1.79], [0.58, 8.38, 7.03], [8.17, 2.16, 9.35], [10.81, 1.66, 7.26], [2.81, 3.94, 3.62], [0.19, 2.0, 3.77], [11.08, 4.99, 5.41], [8.03, 9.89, 10.47], [10.62, 5.17, 1.79], [4.72, 6.03, 1.38], [5.75, 8.25, 7.9], [8.27, 5.55, 10.42], [4.9, 1.41, 3.47], [5.67, 10.41, 5.61], [10.15, 7.75, 4.22], [2.94, 2.94, 9.06], [5.14, 3.08, 6.52], [7.82, 10.15, 3.29], [4.72, 9.41, 1.83], [8.86, 10.01, 7.16], [1.85, 7.33, 2.69], [7.88, 5.44, 6.75]], "O": [[1.68, 4.65, 8.82], [4.04, 2.88, 2.05], [6.09, 1.41, 5.47], [7.93, 2.94, 3.97], [10.37, 2.66, 9.11], [6.17, 4.52, 2.1], [10.21, 4.71, 10.76], [4.3, 3.08, 4.68], [4.2, 4.36, 7.97], [7.87, 10.66, 5.4], [9.08, 5.66, 8.5], [6.19, 5.58, 4.98], [8.59, 1.11, 7.56], [8.34, 8.17, 3.38], [9.0, 7.41, 0.07], [7.16, 9.42, 1.23], [10.98, 8.42, 2.26], [4.98, 10.2, 7.67], [1.05, 6.31, 0.97], [1.57, 2.7, 2.39], [3.46, 5.85, 3.09], [6.94, 3.75, 10.2], [6.49, 6.54, 0.04], [5.78, 10.47, 3.46], [5.8, 7.39, 2.67], [1.88, 2.92, 10.81], [1.25, 3.44, 4.94], [1.03, 8.2, 4.74], [3.52, 7.68, 0.92], [1.57, 9.34, 0.33], [4.36, 1.65, 7.98], [10.07, 9.88, 10.86], [8.95, 5.6, 4.97], [0.25, 5.95, 3.6], [8.55, 5.69, 2.11], [10.16, 3.17, 2.21], [2.17, 9.63, 6.63], [4.3, 1.83, 10.71], [10.8, 10.57, 7.91], [3.69, 0.22, 5.29], [3.36, 6.3, 5.74], [9.74, 8.37, 6.24], [0.84, 0.74, 0.47], [10.0, 1.5, 5.33], [4.37, 4.59, 10.97], [6.52, 6.33, 8.02], [7.61, 9.09, 8.57], [3.59, 0.16, 2.11], [1.74, 1.61, 7.72], [0.6, 6.22, 7.05], [9.33, 0.28, 2.66], [4.8, 9.55, 10.73], [9.04, 1.74, 0.1], [7.01, 0.52, 9.92], [0.92, 0.05, 3.52], [4.0, 7.27, 8.91], [1.16, 8.14, 9.18], [5.66, 8.31, 5.77], [10.26, 3.78, 6.87], [7.23, 3.42, 6.88], [2.79, 10.58, 9.26], [3.53, 8.55, 3.55], [6.4, 1.64, 1.79]], "Sn": [[10.81, 4.67, 8.6], [7.46, 4.86, 3.64], [7.61, 7.48, 1.6], [8.03, 1.83, 5.72], [3.09, 0.15, 7.29], [5.56, 3.11, 0.7], [3.04, 8.6, 10.23], [2.69, 1.65, 1.08], [4.73, 7.01, 4.52]]}}, "density": {"method": "The volume that VASP's r²SCAN+rVV10 gave after the learned potential's quench.", "known_error": "It was 4% from the measured density (root mean square) in 45 oxide glasses and dense films.", "g_per_cm3": 6.72}, "thermal_conductivity": {"method": "Calculated by the harmonic theory of Allen and Feldman, in r²SCAN+rVV10 without spin, by our plane-wave PAW DFT code. That relaxed the cell's atoms again at its volume, to 0.003 eV/Å, and found its force constants by perturbation theory, at 500 eV and Γ. They were interpolated to 4×4×4 wavevectors, with the long-ranged forces of the Born charges. A mode's diffusivity sums its couplings to the others by the heat flux, and we gave that sum's delta function a Gaussian's standard deviation of 0.97 meV, which is four spacings of the lower half of the modes. The modes have Bose–Einstein statistics, and the structure is frozen at every temperature. Anharmonicity, the long free paths of sound waves, any electrons' heat and a film's interfaces are left out.", "known_error": "It usually reads low, and it failed its check on films. For about 55 bulk oxide glasses at room temperature, it gave a median 0.8 of the measured value, and 0.65 to 1.1 for eight in ten. About a quarter of those were measured as diffusivities, which we multiplied by our own heat capacities. For 19 oxide and nitride films the median was 0.8 too, but that range was 0.5 to 1.6, and it predicted the changes between one laboratory's films no better than assuming none. In–Zn and In–Ga–Zn oxides read 0.45 to 0.75, and no oxide of Hf or Zr could be checked. Other temperatures are nearly unchecked, and the cold values can be much lower still, as Si₃N₄'s was at 100 K.", "cautions": ["Some of these results are doubtful; see the notes after them."], "at_300_k_w_per_m_k": 0.773, "along_x_y_and_z_at_300_k_w_per_m_k": [0.802, 0.727, 0.791], "by_temperature_w_per_m_k": {"100 K": 0.434, "150 K": 0.569, "200 K": 0.663, "250 K": 0.728, "300 K": 0.773, "400 K": 0.828, "500 K": 0.857, "600 K": 0.875}, "notes_on_the_results": {"cautions": ["In this cell, the Bragg reflections are near or over our limit for a glass, so there may be some crystalline order."]}}, "dielectric_response": {"method": "Perturbation theory in r²SCAN+rVV10 by our DFT code, on a shifted 2×2×2 mesh, with the ions' part from the harmonic modes at Γ. One soft mode can dominate that part in a cell.", "known_error": "These weren't themselves checked against measurements. In 356 oxide cells both constants were a median 2% above those of a method in VASP, whose static constant erred by about 25% against measured oxides. That one was 1.6 to 1.8 times too high for five of nine films with much La or Zr, and only 0.4 to 0.6 of the four highest measured constants, those of Nb₂O₅, SrTa₂O₆, LaLuO₃ and a bismuth borate.", "electronic_dielectric_constant": 4.46, "static_dielectric_constant": 15.4, "mean_born_charges_e": {"In": 3.27, "O": -2.13, "Sn": 4.02}}, "notes_on_the_results": {"remarks": ["2 of the 6 melts showed Bragg peaks at first, and ended amorphous only when cooled again, faster."]}, "run_times": ["r²SCAN+rVV10 relaxation, perturbation theory with a field and Allen–Feldman sums in our DFT code (102 atoms): 783 s on 16 vCPUs (AMD EPYC)."]}